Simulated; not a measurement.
{"formula": "NaY(PO4)F", "space_group": "C2/m", "property": "point defect", "of": {"defect": "Mg on Y's site"}, "method": {"name": "r²SCAN supercell at one k-point, searched from several starting structures in PBEsol, corrected for its size, and set against HSE06's band edges", "program": "VASP 6.6.1, with our DFT code for the band edges and the permittivity, and pydefect 0.10.1 for the correction", "known_error": "Twenty-four acceptors' levels were 0.26 eV from measured ones on average, and mostly too deep, and localised holes were up to 0.8 eV too deep; formation energies were 0.5 eV off for Schottky and Frenkel pairs, nearly all in halides, and a like calculation of neutral oxygen vacancies was 0.8 eV off."}, "notes": ["Charges from +1 to −1 were calculated, in a supercell of 64 atoms whose images lie 9.5 Å apart. There, at one mean-value k-point, away from Γ, VASP relaxed nine defect structures with PBEsol, and then, with r²SCAN, the best at each charge that the defect held. A relaxation stops, often at its first step in the second functional, once it is predicted to gain under 4 meV more in the first or 8 meV in the second, and that gain is counted. One that runs out of steps may have up to 50 meV left. The size correction (after Kumagai and Oba) uses a static permittivity of 8.4 to 12.1 by axis.", "The remaining notes are on the crystal's structure and ground state.", "The gap in r²SCAN is typically 20 to 30% too narrow, by our tests."], "caution": "Some of these results are doubtful; see the notes after them.", "structure": {"cell": {"a": 8.916, "b": 6.936, "c": 6.472, "beta": 105.99}, "sites": [["Na", "4g", 0, 0.205, 0], ["Y", "4i", 0.2172, 0, 0.6175], ["P", "4i", 0.346, 0, 0.2233], ["O", "4i", 0.2411, 0, 0.992], ["O", "4i", 0.4821, 0, 0.7744], ["O", "8j", 0.1938, 0.3243, 0.6544], ["F", "4i", 0.0192, 0, 0.3096]], "relaxed_in": "r²SCAN", "starting_structure": "a calculated one from the Materials Project"}, "values": {"host_band_gap_eV": 7.52, "stable_charges": [0, -1], "further_charges_may_be_stable": true, "transition_levels": [{"charges": "0/-1", "above_valence_band_eV": 1.85, "below_conduction_band_eV": 5.67, "kind": "hole localised at the defect"}], "formation_energy_with_fermi_level_at_valence_band_top_eV": {"0": 2.26, "-1": 4.11}, "formation_energy_with_fermi_level_in_mid_gap_eV": 0.35, "growth_for_these_energies": {"favours_the_defect": "most", "chemical_potentials_from_elements_at_0_K_eV": {"Mg": -6.0, "Y": -9.63}, "in_equilibrium_with": ["O₂ gas at 1000 K and 1 bar", "solid NaF from the Materials Project", "solid YPO₄ from the Materials Project", "solid NaYF₄ from the Materials Project", "solid Na₄P₂O₇ from the Materials Project", "solid Na₂Mg(PO₄)F from the Materials Project"]}, "unpaired_electrons": {"0": 1, "-1": 0}, "capture_of_a_carrier": {"charge_before": 0, "captures": "electron", "zero_phonon_line_eV": 5.67, "relaxation_energy_eV": 1.46, "mean_phonon_energy_meV": 84, "huang_rhys_factor": 17.4, "classical_barrier_to_nonradiative_capture_eV": 3.02, "emission_peak_if_radiative_eV": 4.2, "emission_width_at_300_K_eV": 0.86}}, "ground_state": {"method": "r²SCAN", "program": "our DFT code", "energy_above_hull_meV_per_atom": 2, "magnetic_order": "none"}, "notes_on_the_results": {"notes": ["Aligned by the mean electrostatic potential, HSE06's valence-band top lies 0.84 eV below r²SCAN's, and its conduction-band bottom 0.23 eV above r²SCAN's, whose gap is 6.44 eV with the supercell's settings. Unless it is said below, a deep level stays put while those edges move, so its depth changes by that edge's shift.", "At the level (0/−1) the hole is localised on a single O (one with 1 Mg, 2 Na and 1 P neighbours). Its energy is taken from the orbital that it empties, in the distorted cell with that orbital filled, since r²SCAN would spread it out, and moves with the valence-band top from r²SCAN to HSE06. It isn't known whether the defect can turn positive, since no starting structure put a second hole into the first one's distortion.", "At a charge of −1, it has 2 F at 2.05 to 2.15 Å and 4 O at 2.16 to 2.42 Å, where Y had 2 F at 2.28 Å and 6 O at 2.28 to 2.45 Å (of which 2 O are now 2.73 Å away). At a charge of 0 the defect has the localised hole. 73% of its orbital is on one O, with 14% on another O nearby. The first O's bond to P, of 1.52 Å, lengthens by 0.06 Å, its 2 bonds to Na, of 2.37 Å, lengthen by 0.09 Å, and its bond to Mg, of 2.42 Å, lengthens by 0.41 Å. The O moves 0.19 Å relative to those neighbours.", "These energies put the crystal 2 meV per atom above its competing phases of other formulas, which is within the functional's error, so it is taken as level with them, which narrows the chemical potentials' range or fixes them.", "At a charge of 0 the defect can capture an electron from the conduction-band bottom, which frees 5.67 eV. The atoms then move, by 3.0 amu^½ Å in mass-weighted distance, and give 1.46 eV to phonons, so the emission peaks at 4.20 eV. Of that relaxation, 0.53 eV is the correction for the cell's size, mostly for the ions' polarisation beyond it. The motion and its forces are only those within the cell. By the forces that set off that motion, the phonons' mean energy is 84 meV, and so the Huang–Rhys factor is 17. That makes the band 0.83 eV wide at half its height in the cold, and 0.86 eV at 300 K. The two states' parabolas cross 3.0 eV up, which is the classical barrier to capture without light. Any error in HSE06's gap passes into these energies. Stiff modes rule the phonons' mean energy, so the Huang–Rhys factor is a lower bound. The electron is taken from its band's edge, though by this method it first traps itself in this crystal, by 0.38 eV, which would lower the zero-phonon line by as much. In our tests in GaN, this method's emission peaks were 0.15 to 0.9 eV too low.", "By this method a hole also traps itself in the perfect crystal, by 1.09 eV, so no more than the rest of its depth binds it to the defect.", "F₂ and O₂ are taken as no richer than at 1000 K and 1 bar, and all else is at 0 K. With the Fermi level less than 3.41 eV below the conduction-band bottom its energy is below zero, so it would form until it had pushed the Fermi level back.", "Only the nearest neighbours are listed, so longer bonds may be left out. HSE06 often makes so wide a gap too narrow, by a few tenths of an eV or, in the widest, by over 2 eV, so levels may lie further from one edge or both than is given, and one just inside the true gap may be missed. The edges' error also passes into the formation energies of charged states, and of those with a shallow or localised carrier."]}, "run_times": {"this_property": ["Our DFT code, r²SCAN single point (16 atoms, 48 k-points): 9 s on 4 vCPUs (Intel Xeon).", "Our DFT code, HSE06 single point with band energies (16 atoms, 30 k-points, bands at 2 k-points): 37 s on 16 vCPUs (Intel Xeon).", "Our DFT code, r²SCAN single point with band energies (16 atoms, 100 k-points, bands at 4 k-points): 13 s on 4 vCPUs (Intel Xeon).", "Our DFT code, r²SCAN DFPT Γ-point phonons, permittivity and Born charges with their ground state (16 atoms, 48 k-points, further k-points of its own for the field's response): 28 s on 16 vCPUs (AMD EPYC).", "pydefect, finite-size charge corrections, 17 runs: 2 to 4 s each on 4 vCPUs (Intel Xeon), summing to 37 s.", "Its runs, timed or not, include those on the perfect crystal, and any on an element, but not those behind its hull of competing phases."]}}